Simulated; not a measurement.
{"formula": "BaSn2Bi2", "space_group": "R-3m", "property": "plasma frequency and Fermi velocity", "method": {"name": "r²SCAN+rVV10", "program": "The DFT code and BoltzTraP2 26.3.1", "known_error": "In our tests on 28 metals, its plasma frequencies missed the measured ones by 13% in the median and were mostly too high, most of all in the magnets Fe and FeSn, at 1.7 and 2.6 times the measured."}, "caution": "Some of these results are doubtful; see the notes after them.", "values": {"plasma_frequency_eV": null, "rms_fermi_velocity_1e5_m_per_s": null, "resistivity_times_mean_free_path_1e-16_ohm_m2": null}, "structure": {"cell": {"a": 4.642, "c": 28.599}, "sites": [["Ba", "3a", 0, 0, 0], ["Sn", "6c", 0, 0, 0.2023], ["Bi", "6c", 0, 0, 0.4132]], "relaxed_in": "r²SCAN+rVV10", "starting_structure": "a calculated one from the Alexandria database"}, "ground_state": {"method": "r²SCAN+rVV10", "program": "dft", "energy_above_hull_meV_per_atom": 65, "magnetic_order": "none"}, "notes_on_the_results": {"notes": ["BoltzTraP2 interpolated the bands from 7595 irreducible k-points. The sums over the Fermi surface are at 300 K, without spin–orbit coupling. The plasma frequency is Drude's, unscreened. All electrons are taken to have one mean free path λ, which isn't calculated. Correlations that make electrons heavier are left out. The figures below failed a check, so they are only a guide, and aren't given as values.", "The plasma frequency is 0.65 eV in the ab plane and 0.15 along c, with a root mean square of 0.54. The root-mean-square velocity is 3.66 × 10⁵ m/s. On their own k-mesh, these sums have 0.030 states per eV and atom at the Fermi level.", "The resistivity times λ is 489 × 10⁻¹⁶ Ω m² in the ab plane and 4900 along c, with a harmonic mean of 698. A product of over 999 isn't given as a value, since it is only rough, and the k-mesh's noise can make it far too low.", "These figures aren't settled: between the two densest k-meshes that were used, the lowest, the middle and the highest plasma frequency differ by 0.01, 0.12 and 0.12 eV, and their root mean square by 18%.", "A plasma frequency under 0.2 eV may be mostly the k-mesh's noise.", "The remaining notes are on the crystal's structure and ground state.", "The ground state's bands, in r²SCAN+rVV10, touch or overlap only slightly, and that functional can close a real gap."]}, "run_times": {"this_property": ["r²SCAN+rVV10 single point with band energies (5 atoms, 338 k-points, bands at 50 k-points): 8 s on 4 vCPUs (AMD EPYC).", "r²SCAN+rVV10 single point with band energies, 12 runs (5 atoms, 338 k-points): from 6 s (bands at 144 k-points) to 32 s (bands at 2,532 k-points) on 16 vCPUs (AMD EPYC), summing to 3.4 min.", "BoltzTraP2, band interpolation and Boltzmann transport, 5 runs (5 atoms, 4 bands): from 3 s (50 irreducible k-points) to 41 s (2,317 irreducible k-points) on 4 vCPUs (AMD EPYC), summing to 59 s.", "BoltzTraP2, band interpolation and Boltzmann transport (5 atoms, 4 bands, 7,595 irreducible k-points): 7.3 min on 32 vCPUs (AMD EPYC).", "Together these used 4.9 vCPU-hours."]}}